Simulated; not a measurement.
{"material": "amorphous SiO₂/largely crystalline HfO₂ with an oxide layer of 75% Pr and 25% Sr", "family": "dipole layers between amorphous silica and largely crystalline hafnia", "design": {"dopant": "Sr", "codopant": "Pr", "share": 75}, "added_cations_1e14_per_cm2": {"Pr": 5.44, "Sr": 1.81}, "method": "Learned potentials made this structure. NEP89 quenched the two films, and PET-MAD relaxed them, and then, with every mass set to 25 u, melted the middle of the stack at 5000 K, held it at 3200 K for 4.5 ps, cooled it to 1400 K in 9 ps and then to 100 K, and relaxed it. r²SCAN in our DFT code at 500 eV (PAW, Γ point, dipole correction) then relaxed it for up to 12 steps, towards 0.12 eV/Å. Atoms tagged 0 stayed where the potentials put them, and those tagged 2 moved as one body. The undoped stacks' and crystalline oxides' values were calculated beforehand in our DFT code, with the same PAW files. A threshold shift is the vacuum step of a blank, which is the same stack with a layer of HfO₂, less this stack's. The learned potential is poor for open 4f shells, so it melted La in place of Pr, and only the DFT relaxation tells the two apart. There Pr is trivalent, with its 4f electrons held in the core, so their levels are left out of the gap.", "check_against_measurements": "This method missed its check: for six elements, differences between mean shifts were 0.32 V off, where 0.25 was allowed and predicting no change gives 0.44. That supports a large change's direction, and not its size. The other quantities are unchecked. No measured shift was compared for Pr. Measured with Sr alone, in other stacks: the most negative of five caps of unknown dose (Kirsch et al., Applied Physics Letters, 2008), whose shifts were 0.25 to 0.6 V in size (Sivasubramani et al., VLSI Symposium 2007).", "limits": "There is no silicon channel, gate metal or fixed charge, and the layer was put at the interface by hand. The potentials have no explicit long-range electrostatics. PET-MAD's energies favour large dipoles more than r²SCAN's do, so it probably exaggerates differences between layers. The slab's free faces can set its gap. The melt's height is fixed by an assumed volume for each oxide, which the added thickness mostly repeats.", "note": "This is one small glass. Its step scatters from glass to glass by 0.6 to 1.2 V, depending on the layer, so only the mean of many is a prediction. A state's shares are as our DFT code divides it among the atoms, and another division would give other shares.", "caution": "Some of these results are doubtful; see the notes after them.", "zero_of_the_shifts": "The blank only adds HfO₂ to HfO₂, which should shift nothing, yet its vacuum step lies 0.26 ± 0.05 V from that of the stack with no layer, for an unknown cause. So the zero of these shifts is unsure by about that much, and those from the blank were mostly more negative than the measured ones.", "threshold_shift_of_all_cells_V": {"mean": -0.801, "standard_error": 0.067, "cells": 128, "mean_from_the_stack_with_no_layer": -0.536}, "r2SCAN": {"vacuum_step_hafnia_less_silica_eV": 0.002, "slab_gap_eV": 3.878, "highest_filled_state_shares": {"O": 0.94, "Si": 0.0, "Hf": 0.04, "Sr": 0.0, "Pr": 0.01}, "lowest_empty_state_shares": {"O": 0.51, "Si": 0.0, "Hf": 0.44, "Sr": 0.04, "Pr": 0.01}, "threshold_shift_V": -0.456, "largest_force_left_eV_per_angstrom": 0.605, "dopants": {"Pr": {"effective_coordination_number": 5.97, "oxygen_bond_angstrom": 2.451, "share_of_its_oxygens_on_Si": 0.5, "share_of_its_oxygens_on_Hf": 0.57}, "Sr": {"effective_coordination_number": 5.03, "oxygen_bond_angstrom": 2.51, "share_of_its_oxygens_on_Si": 0.5, "share_of_its_oxygens_on_Hf": 0.7}}, "Si_O_Si_bridges": 42, "oxygens_on_one_Si": 12, "O_O_bonds": 0}, "structure_from_the_learned_potentials": {"cell_angstrom": [10.5, 10.5, 30.0], "elements": "O O Si Si Si O O O Si O O Si O O Si O Si O Si Si O O O O O Si O Si O O O O Si O Si Si O O Si O O O O Si O O O O O O Si O O Si O O O O O O Si O Si O Si Si O O O Si Si O O O O O O O Hf O O Hf O Hf O Hf Hf O Hf O Hf Hf O O Hf O O O Hf O O O O O O Hf O O Hf O O Hf O O Hf O Hf O Hf O Hf Hf Hf O Hf O Hf O O O Hf O O O O O O O O O Hf O O Hf O O O Sr O O O O Pr O Pr Pr Pr Pr O O O Pr Sr", "tags": "1110001110011001101110100001111000000010001001111010111100111110101110002211112111212211122112112221222112211121111121111221221112121211221111121111111111111111111", "positions_angstrom": [[6.37, 0.647, 11.219], [9.714, 0.378, 11.173], [0.393, 6.204, 11.327], [5.177, 0.056, 7.187], [10.236, 8.836, 7.573], [8.065, 0.122, 8.886], [1.139, 3.609, 14.687], [3.012, 9.536, 10.279], [8.747, 6.742, 16.184], [1.141, 4.42, 7.966], [4.697, 5.555, 6.006], [0.231, 3.947, 13.351], [7.12, 9.662, 13.363], [2.021, 5.082, 5.602], [1.091, 3.98, 6.4], [9.392, 5.647, 11.162], [6.674, 9.678, 11.821], [6.965, 6.523, 7.15], [9.018, 9.939, 10.028], [3.762, 5.243, 11.299], [1.069, 6.306, 9.82], [5.476, 10.496, 8.75], [7.938, 6.959, 9.462], [4.266, 1.364, 6.788], [8.49, 2.088, 7.157], [3.159, 6.142, 6.132], [2.283, 10.496, 5.816], [5.561, 1.114, 9.913], [0.298, 7.617, 12.069], [1.563, 1.324, 10.74], [3.791, 6.888, 10.969], [9.384, 10.019, 6.777], [2.674, 8.983, 6.33], [4.204, 9.258, 6.908], [2.622, 1.268, 6.8], [8.585, 3.684, 6.813], [8.774, 4.814, 7.994], [2.877, 6.382, 7.719], [2.701, 0.622, 9.868], [6.706, 0.15, 6.581], [2.934, 7.616, 5.448], [1.292, 8.655, 7.162], [1.195, 0.187, 13.035], [8.154, 0.487, 7.308], [1.854, 2.555, 6.222], [7.968, 9.099, 10.972], [2.958, 4.711, 9.938], [8.329, 5.323, 16.963], [5.133, 4.356, 11.014], [9.471, 7.399, 7.38], [6.046, 4.018, 9.73], [7.084, 4.106, 6.223], [5.246, 8.868, 11.7], [0.489, 1.102, 11.883], [6.266, 2.46, 9.407], [1.204, 9.206, 14.975], [10.009, 3.853, 5.967], [5.543, 4.683, 8.37], [2.826, 8.526, 12.733], [0.96, 4.997, 12.32], [7.897, 6.078, 10.813], [3.633, 4.971, 12.874], [2.257, 9.635, 13.804], [2.164, 1.002, 8.36], [3.682, 8.463, 11.351], [2.068, 5.464, 8.783], [0.044, 2.465, 12.599], [4.027, 1.455, 10.266], [7.857, 7.063, 14.877], [8.352, 6.4, 8.012], [6.032, 5.204, 6.896], [10.206, 9.215, 9.153], [9.392, 3.352, 22.907], [1.886, 10.213, 22.288], [3.347, 9.006, 16.927], [10.33, 6.23, 18.675], [4.964, 3.799, 17.456], [0.022, 8.6, 20.221], [3.328, 8.613, 22.737], [10.175, 5.17, 20.917], [7.456, 6.848, 19.338], [3.573, 8.906, 18.941], [9.97, 8.696, 24.552], [5.895, 3.752, 21.665], [1.916, 1.618, 24.213], [3.097, 1.576, 22.55], [3.715, 5.058, 18.56], [5.033, 5.74, 21.728], [4.164, 0.222, 16.278], [4.146, 3.395, 22.703], [8.703, 1.434, 22.703], [0.649, 0.002, 20.554], [2.757, 1.688, 16.036], [6.827, 4.769, 23.448], [5.845, 0.038, 21.634], [9.557, 1.44, 20.647], [9.782, 7.046, 22.666], [7.229, 7.76, 24.478], [5.954, 6.633, 23.527], [8.815, 8.096, 17.076], [9.897, 10.188, 22.412], [1.521, 3.568, 22.414], [1.997, 8.664, 24.367], [6.868, 2.001, 22.056], [7.075, 0.938, 19.276], [0.643, 6.939, 24.127], [1.74, 6.828, 22.428], [10.014, 3.493, 18.837], [7.301, 0.698, 15.093], [2.133, 7.233, 18.662], [1.909, 5.044, 24.436], [5.405, 2.061, 18.835], [7.669, 4.546, 20.975], [9.189, 0.027, 14.833], [8.82, 1.84, 18.685], [2.091, 3.793, 18.593], [8.736, 5.256, 22.668], [2.948, 5.298, 16.623], [1.086, 3.593, 20.315], [4.937, 3.824, 19.89], [1.034, 6.887, 20.35], [3.04, 5.189, 22.728], [0.528, 3.401, 24.108], [4.681, 6.861, 18.909], [8.399, 8.556, 23.073], [9.912, 1.436, 24.395], [5.885, 7.191, 20.498], [6.037, 9.756, 15.854], [5.588, 9.177, 19.997], [7.396, 10.35, 23.071], [6.885, 3.619, 16.55], [9.933, 5.227, 24.448], [1.906, 10.001, 19.077], [5.413, 8.404, 22.29], [7.44, 7.013, 22.032], [3.041, 8.22, 20.845], [3.958, 6.78, 23.788], [4.324, 0.037, 22.975], [4.684, 1.429, 20.81], [5.913, 1.732, 16.553], [8.622, 5.206, 19.257], [7.374, 3.448, 18.551], [2.474, 5.174, 20.618], [0.704, 10.286, 24.001], [4.42, 0.384, 18.324], [9.267, 4.343, 13.859], [8.478, 2.172, 16.428], [5.663, 7.779, 14.221], [3.625, 10.268, 14.33], [10.33, 6.669, 15.706], [6.031, 4.637, 15.041], [7.078, 6.525, 12.1], [3.677, 3.807, 15.068], [7.436, 4.554, 10.341], [0.637, 8.556, 17.421], [0.385, 1.267, 15.66], [9.51, 8.43, 13.725], [0.694, 4.816, 16.902], [10.05, 0.452, 17.925], [6.769, 2.113, 13.927], [1.853, 1.752, 20.813], [7.155, 4.176, 13.057], [7.079, 9.219, 18.076]]}, "structure_after_r2SCAN": {"cell_angstrom": [10.5, 10.5, 30.0], "elements": "O O Si Si Si O O O Si O O Si O O Si O Si O Si Si O O O O O Si O Si O O O O Si O Si Si O O Si O O O O Si O O O O O O Si O O Si O O O O O O Si O Si O Si Si O O O Si Si O O O O O O O Hf O O Hf O Hf O Hf Hf O Hf O Hf Hf O O Hf O O O Hf O O O O O O Hf O O Hf O O Hf O O Hf O Hf O Hf O Hf Hf Hf O Hf O Hf O O O Hf O O O O O O O O O Hf O O Hf O O O Sr O O O O Pr O Pr Pr Pr Pr O O O Pr Sr", "tags": "1110001110011001101110100001111000000010001001111010111100111110101110002211112111212211122112112221222112211121111121111221221112121211221111121111111111111111111", "positions_angstrom": [[6.261, 0.623, 11.231], [9.661, 0.227, 11.244], [0.405, 6.164, 11.285], [5.177, 0.056, 7.187], [10.236, 8.836, 7.573], [8.065, 0.122, 8.886], [0.722, 3.456, 14.608], [2.956, 9.51, 10.198], [8.281, 6.623, 15.875], [1.141, 4.42, 7.966], [4.697, 5.555, 6.006], [-0.06, 3.906, 13.207], [6.959, 9.65, 13.303], [2.021, 5.082, 5.602], [1.091, 3.98, 6.4], [9.572, 5.443, 10.766], [6.535, 9.617, 11.766], [6.965, 6.523, 7.15], [8.975, 9.887, 10.027], [3.712, 5.25, 11.22], [1.207, 6.373, 9.846], [5.476, 10.496, 8.75], [7.944, 6.957, 9.442], [4.266, 1.364, 6.788], [8.49, 2.088, 7.157], [3.159, 6.142, 6.132], [2.283, 10.496, 5.816], [5.49, 1.116, 9.915], [0.086, 7.556, 11.99], [1.468, 1.25, 10.715], [3.716, 6.874, 10.884], [9.384, 10.019, 6.777], [2.674, 8.983, 6.33], [4.204, 9.258, 6.908], [2.622, 1.268, 6.8], [8.585, 3.684, 6.813], [8.774, 4.814, 7.994], [2.877, 6.382, 7.719], [2.642, 0.598, 9.866], [6.706, 0.15, 6.581], [2.934, 7.616, 5.448], [1.292, 8.655, 7.162], [1.172, 0.307, 13.094], [8.154, 0.487, 7.308], [1.854, 2.555, 6.222], [7.845, 9.086, 10.914], [2.965, 4.632, 9.878], [7.986, 5.179, 16.631], [5.145, 4.452, 11.012], [9.471, 7.399, 7.38], [6.041, 4.026, 9.738], [7.084, 4.106, 6.223], [5.124, 8.805, 11.656], [0.398, 1.07, 11.872], [6.196, 2.464, 9.424], [1.154, 9.229, 14.995], [10.009, 3.853, 5.967], [5.543, 4.683, 8.37], [2.611, 8.5, 12.617], [0.875, 4.981, 12.365], [8.082, 5.98, 10.715], [3.548, 4.99, 12.782], [2.146, 9.609, 13.759], [2.164, 1.002, 8.36], [3.563, 8.434, 11.294], [2.068, 5.464, 8.783], [-0.153, 2.476, 12.387], [3.957, 1.442, 10.276], [7.341, 6.852, 14.596], [8.352, 6.4, 8.012], [6.032, 5.204, 6.896], [10.206, 9.215, 9.153], [8.962, 3.351, 22.544], [1.456, 10.211, 21.925], [3.777, 8.788, 16.615], [9.886, 6.267, 18.324], [4.473, 3.691, 17.123], [-0.346, 8.564, 19.878], [2.898, 8.612, 22.373], [9.742, 5.171, 20.552], [7.024, 6.826, 18.985], [3.194, 8.838, 18.549], [9.54, 8.695, 24.188], [5.473, 3.748, 21.376], [1.487, 1.616, 23.85], [2.668, 1.575, 22.187], [3.254, 4.989, 18.256], [4.594, 5.736, 21.4], [4.116, 0.252, 16.1], [3.716, 3.393, 22.34], [8.273, 1.432, 22.339], [0.217, 0.008, 20.059], [2.637, 1.605, 15.655], [6.397, 4.767, 23.084], [5.434, 0.057, 21.274], [9.231, 1.603, 20.402], [9.353, 7.045, 22.302], [6.799, 7.758, 24.115], [5.524, 6.631, 23.163], [8.242, 7.99, 16.709], [9.467, 10.186, 22.048], [1.091, 3.567, 22.05], [1.568, 8.663, 24.004], [6.414, 2.021, 21.816], [6.626, 0.923, 19.248], [0.213, 6.938, 23.763], [1.31, 6.827, 22.065], [9.572, 3.486, 18.49], [7.294, 0.717, 14.942], [1.716, 7.237, 18.274], [1.479, 5.042, 24.073], [4.973, 2.081, 18.594], [7.241, 4.525, 20.616], [9.12, -0.037, 14.628], [8.349, 1.838, 18.508], [1.622, 3.695, 18.246], [8.306, 5.255, 22.304], [2.468, 5.309, 16.349], [0.612, 3.525, 19.98], [4.508, 3.848, 19.576], [0.659, 6.851, 20.017], [2.61, 5.188, 22.364], [0.098, 3.4, 23.744], [4.225, 6.744, 18.634], [7.969, 8.554, 22.71], [9.482, 1.434, 24.032], [5.438, 7.166, 20.155], [6.062, 9.858, 15.731], [5.131, 9.14, 19.614], [6.966, 10.348, 22.708], [6.449, 3.506, 16.211], [9.503, 5.225, 24.085], [1.483, 9.952, 18.525], [4.983, 8.403, 21.926], [7.01, 7.01, 21.661], [2.62, 8.206, 20.474], [3.528, 6.778, 23.425], [3.894, 0.035, 22.611], [4.251, 1.475, 20.532], [5.639, 1.628, 16.538], [8.18, 5.182, 18.928], [6.92, 3.39, 18.245], [2.032, 5.144, 20.227], [0.274, 10.284, 23.638], [3.877, 0.454, 18.094], [8.978, 4.41, 13.573], [8.286, 1.936, 16.382], [5.108, 7.911, 14.591], [3.616, 10.112, 14.175], [9.859, 6.683, 15.37], [5.526, 4.825, 15.007], [7.454, 6.626, 12.014], [3.285, 3.83, 14.882], [7.431, 4.516, 10.357], [0.011, 8.447, 17.247], [0.344, 1.136, 15.621], [9.076, 8.271, 13.51], [0.222, 4.797, 16.622], [9.525, 0.204, 18.095], [6.629, 2.496, 14.312], [1.453, 1.712, 20.406], [6.782, 4.619, 13.098], [6.879, 9.268, 17.977]]}, "notes_on_the_results": {"known_limit": "Where our DFT code holds a lanthanide's 4f shell in the core, it uses pslibrary's PAW files with an added f projector. That projector was set by agreement with VASP, so a repeat in VASP isn't wholly independent. "}, "run_times": ["melt and quench of 2 cells with the learned potential PET-MAD, 64 runs (163 atoms): 2,326 to 5,967 s each on 4 vCPUs (AMD EPYC, Intel Xeon).", "r²SCAN relaxation in our DFT code, 128 runs (163 atoms): 181 to 1,067 s each on 16 vCPUs (AMD EPYC, Intel Xeon).", "HSE06 single point in our DFT code, 4 runs (163 atoms): 485 to 1,467 s each on 16 vCPUs (AMD EPYC, Intel Xeon)."]}